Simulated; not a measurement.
{"formula": "K4AgAuP2", "space_group": "C2/m", "property": "effective masses", "method": {"name": "r²SCAN+rVV10 without spin–orbit coupling or phonons, as the bare bands' conductivity masses, averaged over each edge's carriers at 300 K", "program": "The DFT code and BoltzTraP2 26.3.1", "known_error": "We have no test on bands as narrow as its holes', whose masses depend strongly on the functional, and whose real carriers often hop as small polarons, while in our tests the electrons' masses of 12 semiconductors were 8% off HSE06's."}, "notes": ["A carrier's mass is the harmonic mean over directions.", "The distance to the next band is the least at one k-point, among the states within 0.1 eV of the edge.", "Spin–orbit coupling on its heavy atoms can change the masses markedly.", "Coordinates of k are in the reciprocal axes of the conventional cell.", "The remaining notes are on the crystal's structure and ground state.", "The gap in r²SCAN+rVV10 is typically 20 to 30% too narrow, by our tests."], "structure": {"cell": {"a": 7.563, "b": 9.7, "c": 5.938, "beta": 90.58}, "sites": [["K", "8j", 0.1422, 0.3289, 0.7467], ["Ag", "2a", 0, 0, 0], ["Au", "2c", 0, 0, 0.5], ["P", "4i", 0.2536, 0, 0.7484]], "relaxed_in": "r²SCAN+rVV10", "starting_structure": "a calculated one from the Open Quantum Materials Database"}, "values": {"electron_mass_mₑ": 0.34, "electron_masses_by_direction_mₑ": {"along c": 0.16, "along b": 0.69, "along a": 0.87}, "electron_density_of_states_mass_mₑ": 0.44, "effective_density_of_conduction_states_at_300_K_per_cm3": 7.3e+18, "conduction_bottom_at": "Γ", "distance_to_the_next_conduction_band_eV": 0.54, "hole_mass_mₑ": 3.0, "hole_masses_by_direction_mₑ": {"along [101]": 2.0, "at 15° from [10−1]": 2.8, "along b": 7.5}, "hole_density_of_states_mass_mₑ": 3.6, "effective_density_of_valence_states_at_300_K_per_cm3": 1.7e+20, "valence_top_at": "zone-boundary point k = (0, 1, 0)", "distance_to_the_next_valence_band_eV": 0.26}, "ground_state": {"method": "r²SCAN+rVV10", "program": "dft", "energy_above_hull_meV_per_atom": 0, "magnetic_order": "none"}, "run_times": {"this_property": ["r²SCAN+rVV10 single point with band energies, 2 runs (8 atoms, 48 k-points): 14 s (bands at 32 k-points) and 25 s (bands at 72 k-points) on 4 vCPUs (Intel Xeon).", "r²SCAN+rVV10 single point with band energies, 4 runs (8 atoms, 48 k-points): from 10 s (bands at 264 k-points) to 13 s (bands at 320 k-points) on 16 vCPUs (Intel Xeon), summing to 44 s.", "BoltzTraP2, band interpolation and Boltzmann transport (8 atoms, 3 bands, 628 irreducible k-points): 22 s on 4 vCPUs (AMD EPYC).", "Together these used 16 vCPU-minutes."]}}